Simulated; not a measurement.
{"formula": "HfCo4B4", "space_group": "P4_2/n", "property": "relaxed structure and formation energy", "method": {"name": "r²SCAN", "program": "dft", "known_error": "On magnetic metals in our tests, it missed measured formation enthalpies by 0.08 eV per atom and volumes by 2% on average. Its competing phases and elements may have used any of our builds. Put on one zero, their energies agreed within 0.13 meV per atom in nine of ten, but about one magnetic run in fifty ended in another state."}, "notes": ["A learned potential took the relaxation's first steps, and DFT finished it. No distortion of lower symmetry was looked for, except any that an order of spins or orbitals brings, so the crystal may be unstable against one.", "The values with spin–orbit coupling rest on a further run, with no atom moved and the spins started along c. All the others leave it out.", "The hull is built from a list of measured and predicted phases of these elements, in the same method. Most of those were relaxed by a learned potential and then loosely by DFT, which in a few left the potential's cell as it was.", "In our tests the cohesive energies of 22 transition metals missed by 0.4 eV per atom on average, and a compound carries its elements' errors in proportion.", "The formation energy is relative to hcp Hf, ferromagnetic fcc Co (lower in r²SCAN than its usual form) and α-rhombohedral B.", "r²SCAN puts the magnetic metals Cr, Fe and Co too low in energy beside many of their compounds, so one that has been made can seem unstable, most of all where that element is among its competing phases. In our tests, the formation energies of CoSb, Co₂P, Zr₂Co, HfCo₂, FeGe, FeSi and Cr₃Si lay about 0.1 to 0.2 eV per atom above measured ones, but those of Pt's alloys with Cr or Fe (CrPt₃, FePt, FePt₃ and Fe₃Pt) lay about as far below.", "r²SCAN can give a metal moments that are too large, or that the real one lacks, and can choose the wrong order."], "caution": "Some of these results are doubtful; see the notes after them.", "structure": {"origin_choice": 2, "cell": {"a": 4.928, "c": 6.752}, "sites": [["Hf", "2a", 0.25, 0.25, 0.25], ["Co", "8g", 0.0011, 0.2225, 0.6164], ["B", "8g", 0.072, 0.7747, 0.0842]], "relaxed_in": "r²SCAN", "before_relaxation": {"source": "a calculated one from the Alexandria database", "space_group": "P4_2/nmc", "origin_choice": 2, "cell": {"a": 4.931, "c": 6.858}, "sites": [["Hf", "2a", 0.75, 0.25, 0.75], ["Co", "8g", 0.25, 0.5001, 0.6103], ["B", "8g", 0.25, 0.0741, 0.9067]]}}, "values": {"formation_energy_eV_per_atom": -0.433, "energy_above_hull_meV_per_atom": 51, "cohesive_energy_eV_per_atom": 5.99, "band_gap_eV": 0.0, "states_at_fermi_level_per_eV_per_atom": 0.21, "unenhanced_sommerfeld_coefficient_mJ_per_K2_per_mol_of_atoms": 0.48, "density_g_per_cm3": 9.26, "volume_Å3_per_atom": 9.11, "magnetic_order": "antiferromagnetic", "kind_of_order_is_decided_in_this_method": true, "net_moment_μB_per_formula_unit": 0.0, "formation_energy_with_spin_orbit_eV_per_atom": -0.433, "band_gap_with_spin_orbit_eV": 0.0, "states_at_fermi_level_with_spin_orbit_per_eV_per_atom": 0.2, "dimensions_of_bonding": 3, "is_polar": false, "nearest_neighbours_Å": {"B–B": 1.77, "Co–B": 1.99, "Hf–B": 2.74}, "neighbours": {"Hf": "12 B (4 at 2.74, 4 at 2.76 and 4 at 2.95 Å) and 12 Co (4 at 2.76, 4 at 2.79 and 4 at 3.02 Å)", "Co": "5 B at 1.99 to 2.06 Å, 5 Co at 2.47 to 2.70 Å and 3 Hf (1 at 2.76, 1 at 2.79 and 1 at 3.02 Å)", "B": "1 B at 1.77 Å, 5 Co at 1.99 to 2.06 Å and 3 Hf (1 at 2.74, 1 at 2.76 and 1 at 2.95 Å)"}, "lowest_mixture_of_other_formulas": [{"formula": "CoB", "space_group": "Pnma", "share_of_atoms": 0.444, "formation_energy_eV_per_atom": -0.287, "structure_is_from": "the Materials Project"}, {"formula": "HfB2", "space_group": "P6/mmm", "share_of_atoms": 0.333, "formation_energy_eV_per_atom": -1.07, "structure_is_from": "the Materials Project"}, {"formula": "Co", "share_of_atoms": 0.222}], "energy_above_that_mixture_meV_per_atom": 51}, "notes_on_the_results": {"notes": ["The states at the Fermi level are averaged over about 0.1 eV. Its bands overlap so little that this average may be what gives it most of them, so they and the Sommerfeld coefficient are only rough.", "The crystal's relaxation began in space group P4_2/nmc with 18 atoms in the primitive cell, and didn't keep that symmetry.", "No other structure of this formula was found to lie lower.", "It has no gap, as the valence and conduction bands overlap, by at least 0.10 eV.", "With spin–orbit coupling it has no gap, as the valence and conduction bands overlap by at least 0.08 eV. Without it there is none, as they overlap by at least 0.10 eV. The two overlaps come from different k-points, so a change in them needn't all be the coupling's."]}, "run_times": {"relaxation_and_ground_state": ["The learned potential PET-OMat, first guess at the structure, which DFT may not use (18 atoms): 9 s on 4 vCPUs (AMD EPYC).", "r²SCAN single point, 11 runs (18 atoms): from 9 s (192 k-points, light settings) to 83 s (245 k-points, spin-polarised, light settings) on 4 vCPUs, summing to 5.0 min.", "r²SCAN single point, 36 runs: from 10 s (18 atoms, 245 k-points, spin-polarised, light settings) to 84 s (36 atoms, 245 k-points, spin-polarised) on 16 vCPUs, summing to 16 min.", "r²SCAN relaxation, 7 runs: from 18 s (18 atoms, 256 k-points, spin-polarised, 7 steps) to 1.7 min (36 atoms, 147 k-points, spin-polarised, 12 steps) on 16 vCPUs (AMD EPYC), summing to 4.1 min.", "r²SCAN single point with band energies, 3 runs (36 atoms, 245 k-points, spin-polarised): from 69 s (bands at 50 k-points) to 82 s (bands at 126 k-points) on 16 vCPUs (AMD EPYC), summing to 3.7 min.", "r²SCAN single point with density of states (36 atoms, 75 k-points, 600-point k-mesh for the density of states, spin-polarised): 43 s on 16 vCPUs (AMD EPYC).", "r²SCAN+SOC single point with density of states (36 atoms, 75 k-points, 600-point k-mesh for the density of states): 22 min on 16 vCPUs (AMD EPYC).", "r²SCAN+SOC single point with band energies (36 atoms, 75 k-points, bands at 10 k-points): 59 s on 16 vCPUs (AMD EPYC).", "Together these used 13 vCPU-hours."]}}